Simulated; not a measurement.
{"formula": "RbOsH2Br8", "space_group": "P-1", "property": "refractive index and optical absorption", "method": {"name": "r²SCAN+rVV10 by independent particles, moved to HSE06's gap, without excitons, local fields, phonons or spin–orbit coupling", "program": "dft", "known_error": "We have no test on magnets, and in our tests on 54 other crystals with direct gaps over 1.2 eV, it missed the refractive index measured below the gap by 3% on average."}, "notes": ["In a magnet one shift for all transitions is crude, and those within an ion's own shell, which colour many such crystals, are missing. If p, d or f levels of Os form a band edge, spin–orbit coupling mixes them, which can brighten a weak or forbidden transition, though not one that parity forbids, and can shrink the spread between polarisations.", "Spin–orbit coupling, which is left out, may change the gap and this spectrum.", "The onsets share the error of HSE06's gap. In our one test on a magnet of a 4d or 5d metal HSE06's gap was about 2 eV wider than the measured one, and in 44 magnetic insulators of 3d metals it missed by 0.7 eV on average.", "The remaining notes are on the crystal's structure and ground state.", "Without a U, the gap in r²SCAN+rVV10 of a compound with moments on an open d shell can be several times too narrow.", "With spin–orbit coupling a gap in r²SCAN+rVV10 is usually too narrow, so it needn't be nearer the real one than the gap without.", "The magnetic orders were compared without spin–orbit coupling, which is strong on Os, and can change which is lowest.", "r²SCAN+rVV10 can choose the wrong magnetic order, or give one to a crystal that really has none."], "caution": "The crystal's structure or ground state is in some doubt; see the notes after the results.", "values": {"refractive_index_at_long_wavelengths": 2.32, "electronic_permittivity": 5.38, "refractive_index_at_589_nm": 2.48, "refractive_index_at_589_nm_by_polarisation": {"at 27° from b": 2.02, "at 54° from a": 2.56, "at 14° from c": 2.9}, "birefringence_at_long_wavelengths": 0.252, "birefringence_at_589_nm": 0.884, "abbe_number": null, "onset_of_direct_absorption_at_1_per_μm_eV": 1.63, "onset_above_band_gap_eV": 0.02, "onset_of_direct_absorption_at_10_per_μm_eV": 1.79, "direct_absorption_at_589_nm_per_μm": 21, "efficiency_of_an_ideal_solar_cell_0.5_μm_thick_by_direct_absorption_percent": 29.3}, "structure": {"cell": {"a": 6.485, "b": 6.483, "c": 9.122, "alpha": 76.9, "beta": 83.64, "gamma": 60.75}, "sites": [["Rb", "1a", 0, 0, 0], ["Os", "1g", 0, 0.5, 0.5], ["H", "2i", 0.3324, 0.3918, 0.1483], ["Br", "2i", 0.0013, 0.7673, 0.6498], ["Br", "2i", 0.3054, 0.1475, 0.6646], ["Br", "2i", 0.3155, 0.5482, 0.3373], ["Br", "2i", 0.3417, 0.3269, 0.0015]], "relaxed_in": "r²SCAN+rVV10", "starting_structure": "a calculated one from the Alexandria database"}, "ground_state": {"method": "r²SCAN+rVV10", "program": "dft", "energy_above_hull_meV_per_atom": 8, "magnetic_order": "antiferromagnetic"}, "notes_on_the_results": {"notes": ["Every transition is moved up by 0.74 eV, which makes the least direct gap 1.61 eV, as in HSE06. That is also its band gap.", "The transition across r²SCAN+rVV10's least direct gap is weak: its Kane energy 2|p|²/m is 0.07 eV, as a mean over polarisations. The first transition at that point whose mean Kane energy is 1 eV or more lies 2.78 eV higher.", "Some polarisation reaches 1 per μm at 1.61 eV, and at 1.76 eV all of them do, a spread of 0.14 eV. The first polarisation lies at 27° from b and the last nearly perpendicular to the ab plane, 71° apart.", "Up to 9 eV, the mean ε₂, smoothed by 0.1 eV, has peaks of 5.4 at 2.0 eV, 2.8 at 4.6 eV and 4.8 at 6.8 eV.", "Light of 589 nm lies above the direct gap, so the index there is the real part of a complex one, which we haven't tested and which can change fast with the wavelength. The mean index doesn't rise from 656 nm to 486, where it is 3.19 and 2.19, so it has no Abbe number.", "Sunlight (AM1.5G) offers 25.1 mA/cm² above the band gap of 1.61 eV, of which a film 500 nm thick on a mirror, with no reflection at its front, absorbs 24.3. With only the radiative loss of a perfect absorber with that gap, a film's efficiency would be 29.3%.", "The remaining notes are on the crystal's structure and ground state.", "The crystal's relaxation moved far from the starting structure.", "The crystal's strongest bonds, judged by their lengths, formed layers before its relaxation, and now form a three-dimensional network."]}, "run_times": {"this_property": ["HSE06 single point with band energies (24 atoms, 12 k-points, bands at 5 k-points, spin-polarised): 46 s on 32 vCPUs (Intel Xeon).", "r²SCAN+rVV10 single point with independent-particle optics (24 atoms, 72 k-points, 36-point k-mesh for the optics, 210 bands, k·p interpolation between the k-points, spin-polarised): 3.3 min on 16 vCPUs (Intel Xeon).", "r²SCAN+rVV10 single point with independent-particle optics (24 atoms, 72 k-points, 1 k-point for the optics, 47 empty bands, spin-polarised): 91 s on 16 vCPUs (Intel Xeon).", "Together these used 1.7 vCPU-hours."]}}